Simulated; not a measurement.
{"formula": "Ca2PtGaO6", "space_group": "P2_1/c", "property": "Bader charges", "method": {"name": "r²SCAN, with Bader's analysis of the density", "program": "our DFT code", "known_error": "In our tests on over 100 crystals, our DFT code's and VASP's mean charges of an element differed by 0.01 e in the median, and by about 0.3 e at most, in perchlorates, where our DFT code's match a calculation with all the electrons."}, "notes": ["A Bader charge is not an oxidation state: in a salt it's usually smaller, and in an alloy it also counts how the atoms share the space.", "Our own script averages the atoms' charges, and gives any maximum of the density on a bond between two like atoms of a non-metal or metalloid to those atoms.", "Electrons between the atoms, as in an electride, count as an atom's unless the density has a maximum there.", "The values leave out spin–orbit coupling."], "values": {"mean_charges_e": {"Ca": 1.6, "Pt": 1.76, "Ga": 2.02, "O": -1.16}, "mean_basin_volumes_Å3": {"Ca": 11.0, "Pt": 11.7, "Ga": 6.8, "O": 11.9}}, "structure": {"cell": {"a": 5.36, "b": 5.5, "c": 9.304, "beta": 125.08}, "sites": [["Ca", "4e", 0.2364, 0.056, 0.75], ["Pt", "2a", 0, 0, 0], ["Ga", "2d", 0.5, 0, 0.5], ["O", "4e", 0.1525, 0.2015, 0.4531], ["O", "4e", 0.2526, 0.7041, 0.4517], ["O", "4e", 0.3439, 0.025, 0.2515]], "relaxed_in": "r²SCAN", "starting_structure": "a calculated one from the Alexandria database"}, "ground_state": {"method": "r²SCAN", "program": "our DFT code", "energy_above_hull_meV_per_atom": 49, "magnetic_order": "none"}, "run_times": {"this_property": ["Our DFT code, r²SCAN single point with Bader charges (20 atoms, 392 k-points): 21 s on 16 vCPUs (AMD EPYC)."]}}